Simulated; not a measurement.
{"formula": "BaSrLa2", "space_group": "P4mm", "property": "optical response and colour of a metal", "method": {"name": "r²SCAN", "program": "dft", "known_error": "In our tests on 21 metals, its reflectance near 633 nm missed the measured one by 4 percentage points in the median, but by 19 to 28 in copper, TiN and AuAl₂, and in an earlier test by 38 in VN."}, "notes": ["The spectrum is that of independent particles, without local fields or spin–orbit coupling. The free electrons' damping isn't calculated, but taken as 0.1 eV. The transitions between bands are smeared by 0.1 eV, and their lifetimes, which would smooth peaks and dips, are left out.", "A reflectance is a flat surface's at normal incidence, and the colour is that of its mirror reflection in daylight. They and ε are means over polarisations. The film is free-standing and has that mean ε, and the sunlight is AM1.5G. The sphere is far smaller than the wavelength, and a value for a range is a mean over photon energy.", "These are the figures of the magnetic order that is given, and can change much with that order. The plasma energy and colour can be far off if the moments are false. r²SCAN misplaces the f levels of La, so the transitions from or to them are unreliable.", "The lowest plasmon is taken as the first energy at which ε₁ rises through zero with an ε₂ under 2, or under 5 if that zero is sharp. The strongest peak of energy loss can lie far higher. Over 8 eV ε₁ often grazes zero, so the plasmon can be many eV wide, and another zero could have counted. Its energy hasn't been tested against measurement.", "The remaining notes are on the crystal's structure and ground state.", "r²SCAN can give a metal moments that are too large, or that the real one lacks, and can choose the wrong order."], "caution": "The crystal's structure or ground state is in some doubt; see the notes after the results.", "structure": {"cell": {"a": 3.973, "c": 12.172}, "sites": [["Ba", "1a", 0, 0, 0], ["Sr", "1b", 0.5, 0.5, 0.298], ["La", "1a", 0, 0, 0.5553], ["La", "1b", 0.5, 0.5, 0.7517]], "relaxed_in": "r²SCAN", "starting_structure": "a calculated one from the Alexandria database"}, "values": {"unscreened_plasma_energy_of_free_electrons_eV": 1.77, "least_unscreened_plasma_energy_over_polarisations_eV": 1.36, "polarisation_of_plasmon_and_onset": "across c", "lowest_plasmon_eV": 8.2, "interband_onset_eV": null, "reflectance_percent": {"450 nm": 61, "550 nm": 63, "633 nm": 65, "650 nm": 65}, "permittivity_at_633_nm": {"ε1": -9.9, "ε2": 14}, "interband_ε2": {"0.5 eV": 67, "0.75 eV": 48, "1 eV": 41, "1.25 eV": 34, "1.5 eV": 24, "2 eV": 13, "3 eV": 4.7, "5 eV": 1.9}, "plasmonic_quality_−ε1/ε2_at_633_nm": 0.72, "colour_CIELAB": {"L*": 83, "a*": 1, "b*": 2, "C*": 2}, "sunlight_absorbed_by_an_opaque_piece_percent": 36, "daylight_through_a_10_nm_film_percent": 35, "width_of_hyperbolic_range_eV": 0.0, "absorption_of_a_small_sphere_in_water_um2_per_um3": {"400 to 700 nm": 31, "700 to 1350 nm": 5.1}, "mean_interband_ε2_from_800_to_2500_nm": 41}, "ground_state": {"method": "r²SCAN", "program": "dft", "energy_above_hull_meV_per_atom": 81, "magnetic_order": "ferrimagnetic", "kind_of_order_is_decided_in_this_method": false}, "notes_on_the_results": {"notes": ["The free electrons' plasma energy is 1.77 eV (1.9 across c and 1.4 along c). The plasmon is given for light polarised across c, where the crystal conducts best. That polarisation's ε₁ first rises through zero at 0.16 eV, but with an ε₂ of 104 that is too damped to count as a plasmon. The lowest zero that is sharp, or has little loss, is the plasmon at 8.20 eV.", "Up to 8 eV, the mean ε₂ of the transitions between bands has a local peak of 72 at 0.4 eV. For light polarised across c, the ε₂ of the transitions between bands is already over 1 at 0.3 eV, the lowest energy that is looked at, so no onset is given. A clear window, in which it stays under 1 just above the plasmon, is looked for only where the plasmon lies under 5 eV.", "At 633 nm, depending on the polarisation, it reflects 65% across c and 67% along c, a contrast of 3 points by the unrounded values.", "Between 0.5 and 5 eV, a small sphere of it in water absorbs with its most prominent peak at 4.39 eV, where its cross-section for each volume is 170 μm² per μm³ and ε is −2.6 + 2.2i for the polarisation that absorbs most. The sphere's plasmon needs ε₁ near −3.5 and a small ε₂.", "From 0.62 eV to 1.18 eV, ε₁ is negative for one polarisation and positive for another. But to count as hyperbolic it has to be larger in size than ε₂ in both, and no such range is 0.05 eV wide. Within that stretch it comes nearest at 0.99 eV, where ε is −5.3 + 39i across c and 6.4 + 45i along c.", "The remaining notes are on the crystal's structure and ground state.", "The magnetic order is undecided, since the lowest states are too close to rank with confidence."]}, "run_times": {"this_property": ["r²SCAN single point with independent-particle optics (4 atoms, 1,152 k-points, 106 bands, k·p interpolation between the k-points, spin-polarised): 7.1 min on 4 vCPUs (AMD EPYC)."]}}